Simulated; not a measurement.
{"formula": "NaCu4Sb2", "space_group": "R-3m", "property": "phonon-limited electrical resistivity", "method": {"name": "An attempt at harmonic phonons and their coupling to the electrons by linear response in r²SCAN, without spin–orbit coupling", "program": "dft", "known_error": "In our tests, several metals that have been made had an imaginary phonon in PBEsol, and of the 48 that didn't, three had one in r²SCAN."}, "structure": {"cell": {"a": 4.239, "c": 25.432}, "sites": [["Na", "3a", 0, 0, 0], ["Cu", "6c", 0, 0, 0.1431], ["Cu", "6c", 0, 0, 0.4505], ["Sb", "6c", 0, 0, 0.2481]], "relaxed_in": "r²SCAN", "starting_structure": "a calculated one from the Materials Project"}, "values": {"resistivity_300K_microohm_cm": null}, "ground_state": {"method": "r²SCAN", "program": "dft", "energy_above_hull_meV_per_atom": 10, "magnetic_order": "none"}, "notes_on_the_results": {"notes": ["No value is given. In r²SCAN it has an imaginary harmonic phonon, of 4.7i meV at q = (0.25, 0.25, 0) in the reciprocal axes of the cell that is given. The crystal may distort, or be held by its atoms' own motion, or the functional may be wrong. A mode this small can also come from too few k-points. In that phonon, Cu has 90% of the atoms' mean square displacement. That displacement is 79% along c and 21% in the plane of a and b. Of the mean square motion between Cu and its nearest neighbours (Cu and Sb), 2% is along the bonds and the rest across them."]}, "run_times": {"this_property": ["r²SCAN single point, 2 runs (7 atoms): 7 s (81 k-points) and 19 s (722 k-points) on 4 vCPUs (Intel Xeon).", "r²SCAN relaxation (7 atoms, 338 k-points, 3 steps): 17 s on 4 vCPUs (Intel Xeon).", "r²SCAN DFPT electron–phonon coupling with its ground state, Boltzmann resistivity and Eliashberg equations, stopped early after an imaginary phonon (7 atoms, 432 k-points, 16-point q-mesh): 97 s on 60 vCPUs (Intel Xeon).", "Together these used 1.7 vCPU-hours."]}}